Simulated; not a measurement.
{"formula": "InCr3VTe8", "space_group": "R3m", "property": "surface energy and work function", "of": {"face": "(1 0 -1 1)", "terminations": ["Cr, with 3 Te at 1.49 Å beneath it as cut", "In, with 4 Te at 0.94 Å beneath it as cut"]}, "method": {"name": "r²SCAN+rVV10 on a slab", "program": "dft", "known_error": "In our r²SCAN tests on four faces of Fe and Ni, work functions were 0.25 to 1.0 eV too low, and Fe's mean surface energy matched measurement; other magnets' are untested."}, "notes": ["The slab was started in the crystal's magnetic order, and no other was tried at the face.", "The surface stress is rough: in our test on one face of a metal, it went from 0.8 to 1.9 N/m with the mesh and the thickness.", "The moments are sizes, for each element's outermost atoms, however deep those lie. Each is within a sphere whose radius is about 0.4 of its atom's shortest bond, so a change in that bond at the face changes the value by that alone.", "The cut breaks 5.4 Cr–Te (2.79 Å) and 1.8 In–Te (2.75 Å) bonds per nm², for the two new faces together.", "The slab's two sides differ, so its energy and stress are their means, and any pair of numbers is in the order of the terminations.", "The slab is bare and stoichiometric. A learned potential (PET-OMat) chose its cut and starting positions, from which r²SCAN+rVV10 relaxed it, with its middle held. A reconstruction may have been missed, and no other thickness was tried.", "The values leave out spin–orbit coupling.", "The remaining notes are on the crystal's structure and ground state.", "r²SCAN+rVV10 can give a metal moments that are too large, or that the real one lacks, and can choose the wrong order."], "caution": "Some of these results are doubtful; see the notes after them.", "values": {"mean_surface_energy_J_per_m2": 0.53, "work_function_eV": [4.66, 5.42], "mean_tensile_surface_stress_averaged_over_directions_N_per_m": 0.2, "outer_atoms_move_out_from_slab_middle_A": [{"Cr": -0.5}, {"In": -1.93}], "moment_within_spheres_of_topmost_atoms_μB": [{"Cr": 3.45, "V": 1.93}, {"Cr": 3.13, "V": 1.84}], "their_moment_within_spheres_in_the_crystal_μB": [{"Cr": 3.11, "V": 1.98}, {"Cr": 3.11, "V": 1.98}]}, "structure": {"cell": {"a": 8.056, "c": 19.456}, "sites": [["In", "3a", 0, 0, 0], ["Cr", "9b", 0.1568, 0.8432, 0.4574], ["V", "3a", 0, 0, 0.6044], ["Te", "3a", 0, 0, 0.3756], ["Te", "3a", 0, 0, 0.8585], ["Te", "9b", 0.1447, 0.8553, 0.7078], ["Te", "9b", 0.1675, 0.8325, 0.2014]], "relaxed_in": "r²SCAN+rVV10", "starting_structure": "a calculated one, made by putting other elements into a structure from the Materials Project or the Crystallography Open Database and relaxing it with the learned potential PET-OMat", "slab": {"atoms": 26, "thickness_A": 13.1, "surface_cell": {"a": 7.98, "b": 7.98, "gamma": 119.4}}}, "ground_state": {"method": "r²SCAN+rVV10", "program": "dft", "energy_above_hull_meV_per_atom": 33, "magnetic_order": "ferromagnetic"}, "notes_on_the_results": {"notes": ["Those differ slightly, which adds to the error of any difference between the runs, and can by itself fail a check.", "Relaxing moves In atoms by up to 1.9 Å, so the values are of a face that has rearranged, and may no longer end as it was cut.", "The remaining notes are on the crystal's structure and ground state.", "The V ions lie on a symmetry axis and, by a rough count from the net moment, may have their d level partly filled, and no run started from a Jahn–Teller distortion that alternates from ion to ion. So r²SCAN+rVV10 could have missed a gap that needs such a distortion, or an order of the orbitals or charges."]}, "run_times": {"this_property": ["The learned potential PET-OMat, first guess at the structure, which DFT may not use (13 atoms): 12 s on 4 vCPUs (AMD EPYC).", "The learned potential PET-OMat, screening and relaxations of candidate slabs, 3 runs (at most 96 atoms): from 74 s (1 face) to 2.5 min (13 faces) on 16 vCPUs, summing to 5.4 min.", "r²SCAN+rVV10 relaxation in a fixed cell, 4 runs (spin-polarised, cell with vacuum): from 86 s (26 atoms, 25 k-points, 8 steps) to 11 min (52 atoms, 15 k-points, 15 steps) on 16 vCPUs, summing to 17 min.", "r²SCAN+rVV10 single point, 7 runs (spin-polarised): from 48 s (13 atoms, 490 k-points) to 14 min (52 atoms, 28 k-points, cell with vacuum) on 16 vCPUs, summing to 27 min.", "r²SCAN+rVV10 single point (26 atoms, 49 k-points, spin-polarised, cell with vacuum): 3.1 min on 16 vCPUs (AMD EPYC).", "Together these used 14 vCPU-hours.", "These runs were for 4 cuts of its faces together."]}}